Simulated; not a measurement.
{"formula": "PbAs2O6", "space_group": "P-31m", "property": "band gap", "method": {"name": "HSE06, without phonons or spin–orbit coupling, but for the values that name the coupling", "program": "dft", "known_error": "In our tests on 56 compounds of Tl, Pb or Bi, HSE06 without spin–orbit coupling missed the measured gap by 0.5 eV on average, and was usually too wide."}, "notes": ["HSE06's band edges were sought on its k-mesh, at points where the ground state's bands lie at or near their edges, and where its own levels pointed to a narrower gap. So a place that symmetry doesn't fix is usually taken from those bands, and is only rough.", "The change that spin–orbit coupling makes to the gap is from HSE06 made self-consistent with it.", "In our tests on 16 gaps under 4 eV, HSE06 with the coupling was 0.2 eV narrower than measured on average, and it can be 1 eV narrower in an ionic crystal.", "Coordinates of k are in the reciprocal axes of the conventional cell."], "values": {"band_gap_eV": 3.86, "gap_type": "indirect", "valence_top_at": "near k = (0.33, 0.33, 0.19)", "conduction_bottom_at": "A", "least_direct_gap_eV": 4.24, "least_direct_gap_at": "A", "band_gap_with_spin_orbit_eV": 3.67, "least_direct_gap_with_spin_orbit_eV": 4.05}, "structure": {"cell": {"a": 4.889, "c": 5.528}, "sites": [["Pb", "1a", 0, 0, 0], ["As", "2d", "1/3", "2/3", 0.5], ["O", "6k", 0.3841, 0, 0.3127]], "relaxed_in": "r²SCAN", "starting_structure": "a calculated one from the Materials Project"}, "ground_state": {"method": "r²SCAN", "program": "dft", "energy_above_hull_meV_per_atom": 0, "band_gap_eV": 3.03, "band_gap_with_spin_orbit_eV": 2.86, "magnetic_order": "none"}, "run_times": {"this_property": ["HSE06 single point with band energies, 2 runs (9 atoms): 5 s (4×4×4 k-mesh, bands at 1 k-point) and 6 s (48 k-points, bands at 2 k-points) on 16 vCPUs (AMD EPYC 9R45).", "HSE06+SOC single point with band energies (9 atoms, 48 k-points, bands at 2 k-points): 37 s on 16 vCPUs (AMD EPYC).", "Together these used 13 vCPU-minutes."]}}